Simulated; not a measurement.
{"formula": "U2PuO6", "space_group": "Immm", "property": "altermagnetism and spin splitting", "method": {"name": "r²SCAN+U (U = 1 eV on uranium and 1 eV on Pu)", "program": "dft", "known_error": "Its classing of a given order agreed with a second analysis for all 137 antiferromagnets in our tests, so it is as sure as the calculated order and structure."}, "notes": ["The values leave out spin–orbit coupling.", "The remaining notes are on the crystal's structure and ground state.", "The moments on uranium and plutonium are the spins alone, without the orbital moment, which opposes the spin and is usually as large or larger. The real moments on uranium and plutonium, and their order, may be quite different, or they may vanish.", "In our tests on UO₂, CeO₂ and CeF₃, the gap in r²SCAN+U was about 1 to 3 eV too narrow (against the measured gaps in Chen and Kaltsoyannis, J. Phys. Chem. C 126, 11426, 2022; Lukens et al., Chemical Science, 2023; and Itoh et al., Journal of Luminescence, 2009).", "r²SCAN+U can choose the wrong magnetic order, or give one to a crystal that really has none."], "caution": "The crystal's structure or ground state is in some doubt; see the notes after the results.", "structure": {"cell": {"a": 3.799, "b": 5.47, "c": 11.708}, "sites": [["U", "4i", 0, 0, 0.3347], ["Pu", "2a", 0, 0, 0], ["O", "4h", 0, 0.253, 0.5], ["O", "8l", 0, 0.253, 0.1659]], "relaxed_in": "r²SCAN+U (U = 1 eV on uranium and 1 eV on Pu)", "starting_structure": "a calculated one from the Alexandria database"}, "values": {"is_altermagnet": false, "largest_spin_moment_within_a_sphere_μB": 3.74}, "ground_state": {"method": "r²SCAN+U", "program": "dft", "energy_above_hull_meV_per_atom": 6, "magnetic_order": "antiferromagnetic"}, "notes_on_the_results": {"notes": ["In the calculated order, spins are parallel out to 3.80 Å, and opposed in half of the Pu–U pairs at 3.85 Å and in 3/5 of the U–U pairs at 3.87 Å. The real crystal's pattern can be another.", "It isn't an altermagnet, since a translation takes one spin's atoms to the other's, which makes the two spins' bands the same at every k-point. None of the orders that were searched is one.", "The remaining notes are on the crystal's structure and ground state.", "An order of the f orbitals strains the crystal by up to 0.3% and shifts atoms by up to 0.03 Å, which is averaged out in the structure that is given."]}}